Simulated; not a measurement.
{"formula": "ThP2O7", "space_group": "Pa-3", "property": "orbital make-up of the electronic states", "method": {"name": "r²SCAN, with Löwdin's projections of the states", "program": "our DFT code", "known_error": "In our tests on 61 crystals, our DFT code and VASP agreed within 0.05 eV on a centre and 1 point on a share nine times in ten, but another choice of orbitals often changes a share by 10 to 60% of itself, and typically moves a centre by 0.1 eV, or by 0.3 for an early metal's d and 0.7 for a metal's p."}, "notes": ["Our DFT code projects the states on free atoms' orbitals, made orthogonal by Löwdin's method, and our own script averages over energy, so counts and shares are approximate.", "A shell's centre is the mean energy of the middle 80% of its filled states, over all its element's atoms, and its marks are the means around their 10% and 90% points. Its count includes its share of the bonds, so a formally empty shell has one too.", "What a shell has below the lowest energy that is counted, as in the 2s bands of N, O and F, is left out, so its count can be short.", "Energies are from the valence-band top, and states are counted down to −12 eV. A shell may have gaps between its marks, so its centre is a mean and needn't be a level. Weight in a distant band can pull a mark far out, and the centre too.", "The shares of the highest filled and the lowest empty state are means over any states that are degenerate with them. Those within 0.3 eV can differ, since a flatter band nearby can outweigh that state.", "In reality the 5f states of Th are much changed by spin–orbit coupling and by correlation, which are left out, so their figures are only a rough guide.", "The rest of the states lies in shells that aren't named, such as most elements' outer s, or in no orbital, as between the atoms. Most metals' empty p shells aren't projected on, so their neighbours' counts and shares take in part of that weight.", "The d shell of Th is wide enough to take in part of the neighbours' states, so its weight in the filled states can be too high.", "The f shell of Th is empty in the free atom, so its count is mixed in from other states, and its weight in the filled states depends much on the projection.", "r²SCAN puts the empty f levels of Th too low, so their share of the lowest empty states can be too high.", "These states are calculated without spin–orbit coupling, which would split Th 5f and Th 6d.", "The remaining notes are on the crystal's structure and ground state.", "A real form can lie above another if it is made at high pressure or temperature. DFT can also misrank two forms, as r²SCAN puts rutile above anatase, and hcp Co above bcc.", "The gap in r²SCAN is typically 20 to 30% too narrow, by our tests."], "structure": {"cell": {"a": 8.983}, "sites": [["Th", "4a", 0, 0, 0], ["P", "8c", 0.3988, 0.3988, 0.3988], ["O", "4b", 0.5, 0.5, 0.5], ["O", "24d", 0.0557, 0.7392, 0.4291]], "relaxed_in": "r²SCAN", "starting_structure": "a calculated one from the Materials Project"}, "values": {"filled_shells": {"Th 6d": {"electrons_per_atom": 1.3, "centre_eV": -3.44, "lower_mark_eV": -6.6, "upper_mark_eV": -0.7}, "Th 5f": {"electrons_per_atom": 0.6, "centre_eV": -2.31, "lower_mark_eV": -4.8, "upper_mark_eV": -0.3}, "P 3p": {"electrons_per_atom": 1.0, "centre_eV": -4.87, "lower_mark_eV": -9.3, "upper_mark_eV": -2.2}, "O 2p": {"electrons_per_atom": 4.9, "centre_eV": -2.32, "lower_mark_eV": -6.0, "upper_mark_eV": -0.2}}, "shares_within_0.3_eV_of_the_valence_band_top_percent": {"O 2p": 96, "Th 5f": 2, "Th 6d": 1, "the rest": 1}, "shares_within_0.3_eV_of_the_conduction_band_bottom_percent": {"Th 5f": 97, "P 3p": 1, "O 2p": 1, "the rest": 1}, "shares_of_the_highest_filled_state_percent": {"O 2p": 98, "Th 5f": 1, "the rest": 1}, "shares_of_the_lowest_empty_state_percent": {"Th 5f": 99, "the rest": 1}}, "ground_state": {"method": "r²SCAN", "program": "our DFT code", "energy_above_hull_meV_per_atom": 19, "magnetic_order": "none"}, "notes_on_the_results": {"notes": ["The remaining notes are on the crystal's structure and ground state.", "Another structure of this formula, one built by analogy with a form of UP₂O₇, in space group P2_12_12_1, lies 7 meV per atom below the crystal."]}, "run_times": {"this_property": ["Our DFT code, r²SCAN single point with density of states (40 atoms, 3×3×3 k-mesh, 7×7×7 k-mesh for the density of states): 39 s on 16 vCPUs (AMD EPYC)."]}}